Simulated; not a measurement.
{"formula": "La2NiSb", "space_group": "Pnma", "property": "Bader charges", "method": {"name": "r²SCAN+rVV10, with Bader's analysis of the density", "program": "our DFT code", "known_error": "In our tests on over 100 crystals, our DFT code's and VASP's mean charges of an element differed by 0.01 e in the median, and by about 0.3 e at most, in perchlorates, where our DFT code's match a calculation with all the electrons."}, "notes": ["Sites are numbered by element in the order of the structure's list, and are given only where an element's atoms differ by 0.05 e or more.", "A Bader charge is not an oxidation state: in a salt it's usually smaller, and in an alloy it also counts how the atoms share the space.", "Our own script averages the atoms' charges, and gives any maximum of the density on a bond between two like atoms of a non-metal or metalloid to those atoms.", "Electrons between the atoms, as in an electride, count as an atom's unless the density has a maximum there.", "The values leave out spin–orbit coupling."], "caution": "The crystal's structure or ground state is in some doubt; see the notes after the results.", "values": {"mean_charges_e": {"La": 1.25, "Ni": -0.91, "Sb": -1.59}, "charges_of_unlike_sites_e": {"La1": 1.21, "La2": 1.29}, "mean_basin_volumes_Å3": {"La": 25.9, "Ni": 18.7, "Sb": 39.8}}, "structure": {"cell": {"a": 8.239, "b": 4.565, "c": 11.73}, "sites": [["La", "4c", 0.0377, 0.25, 0.1994], ["La", "4c", 0.2813, 0.25, 0.9503], ["Ni", "4c", 0.4366, 0.25, 0.5196], ["Sb", "4c", 0.1719, 0.25, 0.6572]], "relaxed_in": "r²SCAN+rVV10", "starting_structure": "a calculated one from the Open Quantum Materials Database"}, "ground_state": {"method": "r²SCAN+rVV10", "program": "our DFT code", "energy_above_hull_meV_per_atom": 0, "magnetic_order": "antiferromagnetic"}, "notes_on_the_results": {"notes": ["The remaining notes are on the crystal's structure and ground state.", "Only some starts reach its moments, and DFT often gives such a metal moments that the real one lacks, so this one's may not be real."]}, "run_times": {"this_property": ["Our DFT code, r²SCAN+rVV10 single point with Bader charges (16 atoms, 192 k-points, spin-polarised): 3.0 min on 16 vCPUs (AMD EPYC)."]}}